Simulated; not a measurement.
{"formula": "ZnAl2O4", "space_group": "Fd-3m", "property": "the electronic and static permittivities, Born charges and optical vibrations at Γ", "method": {"name": "the dielectric response, starting from the crystal as relaxed in r²SCANh", "program": "our DFT code", "run_in": "r²SCANh", "as_run": ["Our DFT code calculated the response to a field and the vibrations at Γ by perturbation theory in r²SCANh, for the relaxed crystal."], "by_quantity": ["birefringence: r²SCANh, of the electrons alone, at long wavelengths; in size", "refractive index: r²SCANh, of the electrons alone, at long wavelengths"], "in_general": "Perturbation theory gives the electronic permittivity and, except in most magnets, the Born charges. Where it can't take the ground state's functional, another stands in. Harmonic vibrations give the ions' part. Against measurements, r²SCAN's electronic permittivity was typically 5% off (HSE06's 2%), at worst 31% high or 66% low, and the top frequency 3%. Across 120 crystals, r²SCAN's static permittivity was typically 4% off below 20, and 21% above. Our DFT code gives the electrons' response and force constants. A repeat uses VASP. Our own scripts take slopes where runs give only forces or Berry phases, impose symmetry and sum rules, find the modes, and apply Gonze and Lee's formulas."}, "notes": ["Our DFT code calculated the response to a field and the vibrations at Γ by perturbation theory in r²SCANh, for the relaxed crystal."], "values": {"electronic_permittivity": 3.12, "static_permittivity": 8.4, "refractive_index": 1.767, "birefringence": 0, "lowest_optical_vibration_at_Γ_in_cm⁻¹": 197, "highest_vibration_at_Γ_without_the_longitudinal_shift_in_cm⁻¹": 793, "highest_vibration_at_Γ_with_the_longitudinal_shift_in_cm⁻¹": 844}, "structure": {"origin_choice": 2, "cell": {"a": 8.058}, "sites": [["Zn", "8a", 0.125, 0.125, 0.125], ["Al", "16d", 0.5, 0.5, 0.5], ["O", "32e", 0.2642, 0.2642, 0.2642]], "relaxed_in": "r²SCANh", "starting_structure": "a measured one from the Crystallography Open Database"}, "notes_on_the_results": {"notes": ["Electronic permittivity ε∞, with the ions held: 3.12. Well below the gap and above the vibrations, the mean gives a refractive index of 1.767.", "Born charges in e, as means over directions: Zn +2.09, Al +2.91, O −1.98 (principal values −2.23, −1.86 and −1.86).", "Static permittivity, with the ions free and the cell held: 8.40. Of the 5.28 that the ions add to the mean, 3.27 comes from the vibration at 488 cm⁻¹ (kinetic energy 62% Al and 35% O), 0.80 from that at 224 cm⁻¹ (56% Zn, 22% O and 22% Al) and 0.65 from that at 556 cm⁻¹ (50% O and 44% Al). The polar vibrations' mean frequency, weighted by what each adds and taken over inverse squares, is 399 cm⁻¹.", "Optical vibrations at Γ, without the longitudinal shift, in cm⁻¹: 197 (×3), 224* (×3), 261 (×3), 365 (×3), 402 (×2), 427 (×2), 476 (×3), 488* (×3), 515 (×3), 556* (×3), 613 (×2), 666* (×3), 671 (×3), 678, 781, 793. Those marked * are infrared-active. The lowest one's kinetic energy is 94% Zn, and the highest one's 100% O. With the field that a long polar wave brings, the highest frequency in any direction is 844 cm⁻¹, and that vibration's kinetic energy is 56% O and 42% Al."]}, "run_times": {"this_calculation": ["Our DFT code, r²SCANh DFPT Γ-point phonons with their ground state (14 atoms, 4×4×4 k-mesh): 4.5 min on 16 vCPUs (AMD EPYC).", "Our DFT code, r²SCANh single point (14 atoms, 3×3×3 k-mesh): 10 s on 16 vCPUs (AMD EPYC).", "Our DFT code, r²SCANh DFPT permittivity and Born charges with their ground state (14 atoms, 3×3×3 k-mesh): 27 s on 16 vCPUs (AMD EPYC).", "Together these used 81 vCPU-minutes."]}}